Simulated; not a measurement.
{"material": "amorphous SiO₂/largely crystalline HfO₂ with an oxide layer of 50% Pr and 50% W", "family": "dipole layers between amorphous silica and largely crystalline hafnia", "design": {"dopant": "Pr", "codopant": "W", "share": 50}, "added_cations_1e14_per_cm2": {"Pr": 3.63, "W": 3.63}, "method": "Learned potentials made this structure. NEP89 quenched the two films, and PET-MAD relaxed them, and then, with every mass set to 25 u, melted the middle of the stack at 5000 K, held it at 3200 K for 4.5 ps, cooled it to 1400 K in 9 ps and then to 100 K, and relaxed it. r²SCAN in our DFT code at 500 eV (PAW, Γ point, dipole correction) then relaxed it for up to 12 steps, towards 0.12 eV/Å. Atoms tagged 0 stayed where the potentials put them, and those tagged 2 moved as one body. The undoped stacks' and crystalline oxides' values were calculated beforehand in our DFT code, with the same PAW files. A threshold shift is the vacuum step of a blank, which is the same stack with a layer of HfO₂, less this stack's. The learned potential is poor for open 4f shells, so it melted La in place of Pr, and only the DFT relaxation tells the two apart. There Pr is trivalent, with its 4f electrons held in the core, so their levels are left out of the gap.", "check_against_measurements": "This method missed its check: for six elements, differences between mean shifts were 0.32 V off, where 0.25 was allowed and predicting no change gives 0.44. That supports a large change's direction, and not its size. The other quantities are unchecked. No measured shift was compared for Pr. No measured shift was compared for W.", "limits": "There is no silicon channel, gate metal or fixed charge, and the layer was put at the interface by hand. The potentials have no explicit long-range electrostatics. PET-MAD's energies favour large dipoles more than r²SCAN's do, so it probably exaggerates differences between layers. The slab's free faces can set its gap. The melt's height is fixed by an assumed volume for each oxide, which the added thickness mostly repeats.", "note": "This is one small glass. Its step scatters from glass to glass by 0.6 to 1.2 V, depending on the layer, so only the mean of many is a prediction. A state's shares are as our DFT code divides it among the atoms, and another division would give other shares.", "caution": "Some of these results are doubtful; see the notes after them.", "zero_of_the_shifts": "The blank only adds HfO₂ to HfO₂, which should shift nothing, yet its vacuum step lies 0.26 ± 0.05 V from that of the stack with no layer, for an unknown cause. So the zero of these shifts is unsure by about that much, and those from the blank were mostly more negative than the measured ones.", "threshold_shift_of_all_cells_V": {"mean": -0.408, "standard_error": 0.081, "cells": 127, "mean_from_the_stack_with_no_layer": -0.145}, "r2SCAN": {"vacuum_step_hafnia_less_silica_eV": -0.118, "slab_gap_eV": 3.365, "highest_filled_state_shares": {"O": 0.95, "Si": 0.0, "Hf": 0.03, "W": 0.0, "Pr": 0.01}, "lowest_empty_state_shares": {"O": 0.39, "Si": 0.01, "Hf": 0.02, "W": 0.53, "Pr": 0.05}, "threshold_shift_V": -1.562, "largest_force_left_eV_per_angstrom": 0.334, "dopants": {"Pr": {"effective_coordination_number": 5.96, "oxygen_bond_angstrom": 2.461, "share_of_its_oxygens_on_Si": 0.42, "share_of_its_oxygens_on_Hf": 0.21}, "W": {"effective_coordination_number": 4.29, "oxygen_bond_angstrom": 1.814, "share_of_its_oxygens_on_Si": 0.11, "share_of_its_oxygens_on_Hf": 0.5}}, "Si_O_Si_bridges": 45, "oxygens_on_one_Si": 6, "O_O_bonds": 0}, "structure_from_the_learned_potentials": {"cell_angstrom": [10.5, 10.5, 30.0], "elements": "O O Si O O Si O Si Si O O O Si O O O O O O O O O O Si O O O O O Si Si O Si Si O O O O Si O O O O Si Si O Si Si Si O O Si Si O Si O O O Si O O O Si O Si O O Si O O O Si O O Hf O O O Hf O Hf O O O O O O Hf O O Hf O O O O O Hf O Hf O Hf O Hf O Hf Hf O Hf Hf Hf O Hf O O Hf O O Hf O Hf O Hf O O O O O O O O Hf Hf O Hf O O O O Hf O Hf O O O W O O O O O Pr Pr O O W Pr O O O O O O W W O O O Pr O O", "tags": "10111001000001111011110001100110010111100010001010000010110100100001101012122121121112211211112112221122221222212121212211221221111211122221121211111111111111111111111111", "positions_angstrom": [[6.62, 6.669, 10.592], [4.267, 9.809, 8.707], [3.283, 1.102, 11.63], [8.208, 3.783, 17.244], [2.26, 2.203, 12.199], [1.011, 0.326, 6.66], [6.202, 9.382, 6.787], [8.22, 10.085, 12.274], [4.406, 6.244, 7.129], [1.91, 1.123, 5.558], [3.037, 5.492, 7.519], [6.726, 3.792, 5.099], [10.164, 8.204, 6.547], [0.984, 6.326, 10.037], [9.278, 10.242, 13.434], [3.167, 10.103, 12.345], [10.227, 2.245, 11.087], [7.624, 4.59, 7.517], [2.323, 8.873, 10.219], [5.411, 5.26, 12.264], [4.816, 1.585, 11.735], [2.818, 0.935, 10.091], [8.337, 10.475, 7.777], [10.288, 6.881, 9.089], [7.386, 8.302, 8.826], [1.839, 3.954, 9.266], [7.799, 8.561, 11.779], [5.408, 3.419, 7.381], [9.9, 5.67, 8.083], [2.575, 8.617, 11.83], [6.71, 5.199, 11.278], [10.489, 1.35, 7.365], [3.357, 1.663, 6.085], [1.72, 4.955, 10.517], [8.288, 2.269, 6.446], [7.496, 2.32, 11.496], [0.851, 4.371, 11.809], [6.747, 0.208, 12.744], [7.7, 7.784, 10.32], [9.252, 4.658, 5.595], [2.946, 2.609, 7.366], [0.332, 9.541, 5.934], [3.149, 5.363, 11.092], [2.288, 4.052, 7.694], [7.985, 3.82, 6.127], [8.599, 2.178, 9.081], [8.758, 1.786, 10.635], [4.647, 9.438, 7.166], [2.768, 10.082, 9.228], [0.233, 6.815, 5.912], [1.908, 10.267, 7.884], [6.268, 4.406, 8.37], [8.918, 1.454, 7.684], [4.84, 5.424, 5.763], [6.27, 1.791, 12.46], [10.433, 8.205, 8.161], [3.914, 7.638, 12.129], [6.511, 4.185, 9.965], [7.622, 9.087, 7.441], [9.21, 7.155, 10.272], [4.16, 0.255, 6.313], [5.475, 5.844, 8.337], [0.721, 2.733, 12.273], [4.175, 7.852, 6.919], [10.364, 5.351, 6.55], [8.543, 8.26, 6.388], [1.026, 4.237, 6.693], [3.959, 5.977, 12.35], [10.3, 4.956, 14.601], [4.233, 2.712, 5.169], [8.684, 0.175, 10.828], [5.255, 3.833, 5.784], [10.039, 6.008, 19.468], [6.567, 0.76, 24.841], [6.626, 2.71, 20.635], [6.57, 4.26, 24.85], [1.316, 0.758, 24.841], [8.282, 2.1, 19.531], [2.611, 9.5, 24.472], [8.31, 1.96, 15.142], [6.343, 5.976, 20.665], [9.337, 2.508, 23.082], [5.79, 0.761, 21.161], [0.256, 2.562, 19.093], [5.657, 2.249, 18.967], [9.008, 7.76, 24.893], [6.615, 6.006, 22.889], [10.0, 0.886, 15.129], [5.42, 4.232, 21.273], [6.612, 9.51, 22.884], [1.162, 5.872, 20.74], [0.403, 0.69, 21.081], [5.276, 7.811, 21.241], [7.748, 7.515, 20.606], [6.616, 2.516, 22.887], [2.375, 7.376, 20.099], [9.27, 4.056, 18.866], [1.364, 6.004, 22.889], [2.614, 2.504, 24.475], [6.568, 7.761, 24.842], [6.618, 9.353, 20.734], [1.562, 0.319, 15.583], [7.863, 9.506, 24.467], [4.084, 9.502, 23.082], [10.45, 0.758, 23.367], [7.864, 2.506, 24.471], [0.309, 4.911, 17.405], [7.864, 6.007, 24.474], [2.612, 6.002, 24.476], [10.449, 7.757, 23.368], [3.757, 7.754, 24.899], [4.263, 0.799, 19.403], [3.762, 4.252, 24.901], [9.243, 0.603, 17.23], [5.198, 7.754, 23.371], [0.113, 7.84, 21.265], [4.086, 6.004, 23.088], [9.775, 0.72, 19.153], [1.315, 7.754, 24.844], [10.453, 4.257, 23.372], [3.104, 1.729, 20.618], [1.503, 9.362, 20.772], [9.008, 0.754, 24.892], [9.335, 9.508, 23.076], [7.693, 4.522, 20.102], [3.756, 0.749, 24.894], [1.366, 2.514, 22.888], [5.376, 6.433, 19.064], [0.014, 4.192, 21.316], [3.171, 8.859, 17.555], [4.061, 7.915, 19.102], [5.203, 4.256, 23.375], [2.355, 4.443, 20.241], [1.463, 2.74, 20.739], [3.337, 9.64, 20.211], [4.088, 2.506, 23.088], [1.362, 9.505, 22.885], [9.012, 4.255, 24.895], [5.198, 0.754, 23.369], [8.393, 9.858, 19.887], [9.37, 7.927, 19.55], [1.319, 4.257, 24.849], [5.548, 9.518, 19.043], [9.336, 6.007, 23.085], [4.258, 5.595, 15.558], [4.715, 0.292, 15.624], [8.632, 7.659, 17.623], [6.157, 2.758, 13.687], [7.175, 9.356, 15.722], [3.339, 5.657, 13.794], [7.115, 1.637, 17.087], [7.603, 4.171, 14.701], [2.556, 4.323, 15.723], [3.259, 8.81, 14.98], [8.565, 8.274, 15.933], [10.037, 6.536, 12.792], [0.389, 2.481, 16.239], [5.42, 4.304, 15.918], [0.15, 2.336, 13.688], [0.338, 9.385, 19.108], [10.04, 9.15, 15.608], [3.716, 6.37, 17.014], [3.094, 10.172, 16.265], [0.792, 4.148, 15.906], [1.272, 7.97, 12.476], [8.023, 5.086, 12.22], [5.456, 6.791, 14.905], [5.236, 9.036, 14.109], [8.474, 6.961, 14.712], [3.262, 0.93, 17.708]]}, "structure_after_r2SCAN": {"cell_angstrom": [10.5, 10.5, 30.0], "elements": "O O Si O O Si O Si Si O O O Si O O O O O O O O O O Si O O O O O Si Si O Si Si O O O O Si O O O O Si Si O Si Si Si O O Si Si O Si O O O Si O O O Si O Si O O Si O O O Si O O Hf O O O Hf O Hf O O O O O O Hf O O Hf O O O O O Hf O Hf O Hf O Hf O Hf Hf O Hf Hf Hf O Hf O O Hf O O Hf O Hf O Hf O O O O O O O O Hf Hf O Hf O O O O Hf O Hf O O O W O O O O O Pr Pr O O W Pr O O O O O O W W O O O Pr O O", "tags": "10111001000001111011110001100110010111100010001010000010110100100001101012122121121112211211112112221122221222212121212211221221111211122221121211111111111111111111111111", "positions_angstrom": [[6.602, 6.613, 10.533], [4.267, 9.809, 8.707], [3.201, 1.076, 11.611], [7.637, 3.614, 16.901], [2.134, 2.14, 12.158], [1.011, 0.326, 6.66], [6.202, 9.382, 6.787], [8.1, 10.059, 12.212], [4.406, 6.244, 7.129], [1.91, 1.123, 5.558], [3.037, 5.492, 7.519], [6.726, 3.792, 5.099], [10.164, 8.204, 6.547], [1.041, 6.351, 9.951], [9.143, 10.15, 13.382], [3.143, 10.044, 12.249], [10.056, 2.297, 11.243], [7.624, 4.59, 7.517], [2.295, 8.84, 10.156], [5.401, 5.206, 12.229], [4.706, 1.634, 11.756], [2.791, 0.936, 10.055], [8.337, 10.475, 7.777], [10.288, 6.881, 9.089], [7.386, 8.302, 8.826], [1.768, 3.913, 9.226], [7.687, 8.546, 11.708], [5.408, 3.419, 7.381], [9.9, 5.67, 8.083], [2.509, 8.556, 11.77], [6.701, 5.157, 11.235], [10.489, 1.35, 7.365], [3.357, 1.663, 6.085], [1.722, 4.964, 10.437], [8.288, 2.269, 6.446], [7.341, 2.318, 11.53], [0.853, 4.428, 11.73], [6.612, 0.151, 12.663], [7.677, 7.737, 10.294], [9.252, 4.658, 5.595], [2.946, 2.609, 7.366], [0.332, 9.541, 5.934], [3.216, 5.273, 10.894], [2.288, 4.052, 7.694], [7.985, 3.82, 6.127], [8.599, 2.178, 9.081], [8.635, 1.821, 10.668], [4.647, 9.438, 7.166], [2.76, 10.069, 9.223], [0.233, 6.815, 5.912], [1.908, 10.267, 7.884], [6.268, 4.406, 8.37], [8.918, 1.454, 7.684], [4.84, 5.424, 5.763], [6.145, 1.744, 12.515], [10.433, 8.205, 8.161], [3.871, 7.553, 11.985], [6.494, 4.135, 9.941], [7.622, 9.087, 7.441], [9.196, 7.118, 10.267], [4.16, 0.255, 6.313], [5.475, 5.844, 8.337], [0.673, 2.835, 12.285], [4.175, 7.852, 6.919], [10.364, 5.351, 6.55], [8.543, 8.26, 6.388], [1.026, 4.237, 6.693], [3.926, 5.897, 12.2], [9.862, 4.939, 14.499], [4.233, 2.712, 5.169], [8.579, 0.207, 10.802], [5.255, 3.833, 5.784], [9.377, 5.839, 18.999], [5.882, 0.553, 24.342], [5.972, 2.517, 20.146], [5.885, 4.053, 24.352], [0.631, 0.551, 24.343], [7.789, 1.987, 19.438], [1.927, 9.294, 23.974], [8.298, 2.099, 14.761], [5.659, 5.767, 20.188], [8.652, 2.301, 22.583], [5.078, 0.553, 20.65], [-0.338, 2.32, 18.675], [5.257, 1.903, 18.374], [8.324, 7.553, 24.395], [5.93, 5.8, 22.39], [9.729, 0.811, 15.115], [4.726, 4.023, 20.772], [5.927, 9.303, 22.385], [0.518, 5.69, 20.255], [-0.218, 0.482, 20.638], [4.557, 7.609, 20.747], [7.064, 7.323, 20.198], [5.931, 2.31, 22.388], [1.709, 7.2, 19.567], [8.692, 3.846, 18.561], [0.679, 5.797, 22.39], [1.929, 2.297, 23.976], [5.883, 7.554, 24.344], [5.909, 9.132, 20.25], [1.316, 0.139, 14.848], [7.178, 9.3, 23.969], [3.399, 9.296, 22.583], [9.765, 0.551, 22.869], [7.18, 2.299, 23.973], [-0.183, 4.506, 17.096], [7.179, 5.8, 23.976], [1.928, 5.795, 23.978], [9.764, 7.55, 22.87], [3.072, 7.547, 24.401], [3.71, 0.587, 18.82], [3.077, 4.045, 24.402], [8.606, 0.532, 16.865], [4.513, 7.548, 22.873], [-0.535, 7.634, 20.792], [3.402, 5.798, 22.59], [9.085, 0.553, 18.836], [0.631, 7.547, 24.346], [9.768, 4.051, 22.873], [2.512, 1.593, 19.936], [0.868, 9.155, 20.274], [8.324, 0.548, 24.394], [8.65, 9.301, 22.577], [6.999, 4.358, 19.63], [3.072, 0.542, 24.396], [0.682, 2.307, 22.389], [4.778, 6.274, 18.566], [-0.664, 4.001, 20.782], [2.48, 8.843, 17.04], [3.4, 7.711, 18.552], [4.518, 4.05, 22.877], [1.743, 4.273, 19.844], [0.872, 2.547, 20.268], [2.662, 9.487, 19.63], [3.404, 2.3, 22.589], [0.677, 9.298, 22.387], [8.327, 4.048, 24.396], [4.513, 0.548, 22.871], [7.685, 9.662, 19.444], [8.684, 7.739, 19.162], [0.634, 4.05, 24.351], [4.899, 9.261, 18.519], [8.652, 5.8, 22.586], [3.902, 5.525, 15.381], [4.487, 0.129, 15.104], [7.954, 7.5, 17.221], [6.0, 2.561, 13.861], [6.924, 9.467, 15.338], [3.176, 5.511, 13.558], [6.38, 1.472, 16.241], [7.421, 4.315, 14.68], [2.15, 4.288, 15.485], [3.1, 8.564, 14.55], [8.254, 8.312, 15.655], [9.94, 6.46, 12.783], [0.36, 2.121, 16.18], [4.952, 4.195, 15.837], [0.222, 2.673, 13.787], [-0.365, 9.201, 18.678], [9.84, 9.045, 15.652], [3.124, 6.397, 16.694], [2.754, 10.012, 15.688], [0.444, 3.823, 15.598], [1.208, 7.899, 12.374], [8.009, 5.039, 12.146], [5.234, 6.646, 14.847], [5.155, 8.829, 13.811], [8.186, 7.075, 14.355], [2.982, 0.867, 16.998]]}, "notes_on_the_results": {"known_limit": "Where our DFT code holds a lanthanide's 4f shell in the core, it uses pslibrary's PAW files with an added f projector. That projector was set by agreement with VASP, so a repeat in VASP isn't wholly independent. "}, "run_times": ["melt and quench of 2 cells with the learned potential PET-MAD, 64 runs (170 atoms): 2,576 to 5,684 s each on 4 vCPUs (AMD EPYC, Intel Xeon).", "r²SCAN relaxation in our DFT code, 128 runs (170 atoms): 158 to 1,750 s each on 16 vCPUs (AMD EPYC, Intel Xeon).", "HSE06 single point in our DFT code, 4 runs (170 atoms): 580 to 999 s each on 16 vCPUs (AMD EPYC, Intel Xeon)."]}